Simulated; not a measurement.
{"formula": "La3AuN", "space_group": "Ima2", "property": "optical response and colour of a metal", "method": {"name": "r²SCAN+rVV10", "program": "dft", "known_error": "In our tests on 21 metals, its reflectance near 633 nm missed the measured one by 4 percentage points in the median, but by 19 to 28 in copper, TiN and AuAl₂, and in an earlier test by 38 in VN."}, "notes": ["The spectrum is that of independent particles, without local fields or spin–orbit coupling. The free electrons' damping isn't calculated, but taken as 0.1 eV. The transitions between bands are smeared by 0.1 eV, and their lifetimes, which would smooth peaks and dips, are left out.", "A reflectance is a flat surface's at normal incidence, and the colour is that of its mirror reflection in daylight. They and ε are means over polarisations. The film is free-standing and has that mean ε, and the sunlight is AM1.5G. The sphere is far smaller than the wavelength, and a value for a range is a mean over photon energy.", "r²SCAN+rVV10 puts the filled d bands of Au too high, so any transitions from them begin too low, in a true metal by some tenths of an eV. r²SCAN+rVV10 misplaces the f levels of La, so the transitions from or to them are unreliable.", "The lowest plasmon is taken as the first energy at which ε₁ rises through zero with an ε₂ under 2, or under 5 if that zero is sharp. The strongest peak of energy loss can lie far higher. Over 8 eV ε₁ often grazes zero, so the plasmon can be many eV wide, and another zero could have counted. Its energy hasn't been tested against measurement."], "caution": "The crystal's structure or ground state is in some doubt; see the notes after the results.", "values": {"unscreened_plasma_energy_of_free_electrons_eV": 3.03, "least_unscreened_plasma_energy_over_polarisations_eV": 2.9, "polarisation_of_plasmon_and_onset": "none, as they are those of the mean ε", "lowest_plasmon_eV": 11.62, "interband_onset_eV": null, "reflectance_percent": {"450 nm": 42, "550 nm": 51, "633 nm": 51, "650 nm": 51}, "permittivity_at_633_nm": {"ε1": -1.7, "ε2": 15}, "interband_ε2": {"0.5 eV": 42, "0.75 eV": 33, "1 eV": 28, "1.25 eV": 21, "1.5 eV": 17, "2 eV": 15, "3 eV": 6.0, "5 eV": 6.9}, "plasmonic_quality_−ε1/ε2_at_633_nm": 0.11, "colour_CIELAB": {"L*": 76, "a*": -3, "b*": 10, "C*": 10}, "sunlight_absorbed_by_an_opaque_piece_percent": 47, "daylight_through_a_10_nm_film_percent": 35, "width_of_hyperbolic_range_eV": 0.0, "absorption_of_a_small_sphere_in_water_um2_per_um3": {"400 to 700 nm": 27, "700 to 1350 nm": 7.4}, "mean_interband_ε2_from_800_to_2500_nm": 27}, "structure": {"cell": {"a": 10.048, "b": 7.062, "c": 7.159}, "sites": [["La", "4b", 0.25, 0.0999, 0], ["La", "8c", 0.0509, 0.7448, 0.2326], ["Au", "4b", 0.25, 0.5195, 0.9758], ["N", "4a", 0, 0, 0.9862]], "relaxed_in": "r²SCAN+rVV10", "starting_structure": "a calculated one from the Alexandria database"}, "ground_state": {"method": "r²SCAN+rVV10", "program": "dft", "energy_above_hull_meV_per_atom": 20, "magnetic_order": "none"}, "notes_on_the_results": {"notes": ["The free electrons' plasma energy is 3.03 eV (3.0 along a, 2.9 along b and 3.2 along c). The mean ε₁ first rises through zero at 2.97 eV, but with an ε₂ of 6.1 that is too damped to count as a plasmon. The lowest zero that is sharp, or has little loss, is the plasmon at 11.62 eV.", "The mean ε₂ of the transitions between bands is already over 1 at 0.3 eV, the lowest energy that is looked at, so no onset is given. A clear window, in which it stays under 1 just above the plasmon, is looked for only where the plasmon lies under 5 eV.", "At 633 nm, depending on the polarisation, it reflects 50% along a, 56% along b and 47% along c, a contrast of 9 points.", "Between 0.5 and 5 eV, a small sphere of it in water absorbs with its most prominent peak at 2.88 eV, where its cross-section for each volume is 40 μm² per μm³ and ε is −0.83 + 6.3i for the polarisation that absorbs most. By 5 eV that cross-section has risen further, to 53. The sphere's plasmon needs ε₁ near −3.5 and a small ε₂.", "From 5.72 eV to 6.71 eV, ε₁ is negative for one polarisation and positive for another, and that is the widest of several such stretches. But to count as hyperbolic it has to be larger in size than ε₂ in both, and no such range is 0.05 eV wide. Within that stretch it comes nearest at 5.80 eV, where ε is 0.31 + 5.5i along a, −0.37 + 6.6i along b and 0.01 + 6.4i along c.", "The remaining notes are on the crystal's structure and ground state.", "The crystal lies 20 meV per atom above another structure of this formula, one from OQMD in space group Pnma."]}, "run_times": {"this_property": ["r²SCAN+rVV10 single point with independent-particle optics (10 atoms, 6×6×6 k-mesh, 202 bands, k·p interpolation between the k-points): 3.9 min on 4 vCPUs (Intel Xeon)."]}}